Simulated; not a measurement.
{"formula": "Ba5Au6", "space_group": "Cmmm", "property": "orbital make-up of the electronic states", "method": {"name": "r²SCAN, with Löwdin's projections of the states", "program": "our DFT code", "known_error": "In our tests on 61 crystals, our DFT code and VASP agreed within 0.05 eV on a centre and 1 point on a share nine times in ten, but another choice of orbitals often changes a share by 10 to 60% of itself, and typically moves a centre by 0.1 eV, or by 0.3 for an early metal's d and 0.7 for a metal's p."}, "notes": ["Our DFT code projects the states on free atoms' orbitals, made orthogonal by Löwdin's method, and our own script averages over energy, so counts and shares are approximate.", "A shell's centre is the mean energy of the middle 80% of its filled states, over all its element's atoms, and its marks are the means around their 10% and 90% points. Its count includes its share of the bonds, so a formally empty shell has one too.", "Energies are from the Fermi level, and states are counted down to −12 eV, or −17 for Ba 5p. A shell may have gaps between its marks, so its centre is a mean and needn't be a level. Weight in a distant band can pull a mark far out, and the centre too.", "Densities of states are of both spins, and are converged to about 5%, except beside narrow peaks and in dips. Those at the Fermi level are averaged over about 0.1 eV, so beside a steep edge they take in its tail.", "The rest of the states lies in shells that aren't named, such as most elements' outer s, or in no orbital, as between the atoms. Most metals' empty p shells aren't projected on, so their neighbours' counts and shares take in part of that weight.", "The empty d shell of Ba is projected on for the shares, and not for the counts.", "The d shell of Ba is wide enough to take in part of the neighbours' states, so its weight at the Fermi level can be too high.", "These states are calculated without spin–orbit coupling, which would split Au 5d and Ba 5p."], "structure": {"cell": {"a": 4.791, "b": 33.473, "c": 4.462}, "sites": [["Ba", "2a", 0, 0, 0], ["Ba", "4i", 0, 0.3858, 0], ["Ba", "4j", 0, 0.1992, 0.5], ["Au", "4i", 0, 0.2788, 0], ["Au", "4j", 0, 0.0934, 0.5], ["Au", "4j", 0, 0.4584, 0.5]], "relaxed_in": "r²SCAN", "starting_structure": "a calculated one from the Alexandria database"}, "values": {"filled_shells": {"Ba 5p": {"electrons_per_atom": 6.0, "centre_eV": -14.24, "lower_mark_eV": -14.5, "upper_mark_eV": -14.0}, "Au 5d": {"electrons_per_atom": 9.8, "centre_eV": -4.55, "lower_mark_eV": -5.3, "upper_mark_eV": -3.7}}, "states_at_the_fermi_level_per_eV_per_atom": 0.6, "mean_states_per_eV_per_atom_in_ranges_from_the_fermi_level": {"−1.5 to 0 eV": 0.32, "−0.3 to 0 eV": 0.58, "0 to 0.3 eV": 0.61, "0 to 1.5 eV": 0.93}, "shares_at_the_fermi_level_percent": {"Ba 5d": 61, "Au 5d": 3, "the rest": 36}, "states_at_the_fermi_level_per_eV_per_atom_of_its_element": {"Ba 5d": 0.8, "Au 5d": 0.035}}, "ground_state": {"method": "r²SCAN", "program": "our DFT code", "energy_above_hull_meV_per_atom": 3, "magnetic_order": "none"}, "notes_on_the_results": {"notes": ["Within 1.5 eV of the Fermi level the density of states, per eV and atom and averaged over about 0.1 eV, is highest (1.44) at +1.25 eV. Within 1.5 eV of the Fermi level it is lowest (0.12) at the lower end of that range."]}, "run_times": {"this_property": ["Our DFT code, r²SCAN single point with density of states, 2 runs (11 atoms, 8×8×8 k-mesh, 2,940-point k-mesh for the density of states): 93 s to 2.0 min each on 16 vCPUs (AMD EPYC).", "Of these, the runs added for the analysis of the shells (methods run: r²SCAN) used 32 vCPU-minutes.", "Of these, the runs added for the analysis of the Fermi level (methods run: r²SCAN) used 25 vCPU-minutes.", "A calculation may also rest on runs that weren't added for it."]}}